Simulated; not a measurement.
{"formula": "HfO2", "space_group": "P2_1/c", "property": "surface energy and band edges", "of": {"face": "(0 0 1)", "termination": "O, with O at 0.70 Å and Hf at 0.97 Å beneath it as cut"}, "method": {"name": "r²SCAN on a slab, with HSE06 for the band edges that are marked so", "program": "dft", "known_error": "In our tests on ten faces, ionisation energies were on average 0.4 eV off in HSE06 and 0.8 in r²SCAN, and up to 1.1 and 1.7 too low (MgO), and seven faces' affinities 0.3 and 0.4 eV off on average, and up to 0.9 and 1.2; the surface energy is untested."}, "notes": ["The band edges are the crystal's own, and leave out the face's states in the gap.", "The cut breaks 22.6 Hf–O (2.14 to 2.25 Å) bonds per nm², for the two new faces together.", "The slab is bare and stoichiometric. A learned potential (PET-OMat) chose its cut and starting positions, from which r²SCAN relaxed it, with its middle held. A reconstruction may have been missed.", "The values leave out spin–orbit coupling.", "The remaining notes are on the crystal's structure and ground state.", "The gap in r²SCAN is typically 20 to 30% too narrow, by our tests."], "values": {"surface_energy_J_per_m2": 1.77, "ionisation_energy_eV": 7.65, "electron_affinity_eV": 3.06, "ionisation_energy_hse06_eV": 8.37, "electron_affinity_hse06_eV": 2.69, "gap_at_face_eV": 4.27, "filled_surface_states_above_valence_top_eV": 0.32, "tensile_surface_stress_averaged_over_directions_N_per_m": 3.2, "outer_atoms_move_out_from_slab_middle_A": {"O": -0.13}}, "measured": ["Measured on HfO2 (phase not stated): electron affinity 2.5 eV.", "Measured on HfO2 (phase not stated): electron affinity 2.7 eV."], "structure": {"cell": {"a": 5.114, "b": 5.181, "c": 5.296, "beta": 99.49}, "sites": [["Hf", "4e", 0.2238, 0.0419, 0.2919], ["O", "4e", 0.0521, 0.7424, 0.5214], ["O", "4e", 0.4302, 0.1665, 0.6558]], "relaxed_in": "r²SCAN", "starting_structure": "a measured one from the Crystallography Open Database", "slab": {"atoms": 36, "thickness_A": 15.7, "surface_cell": {"a": 5.11, "b": 5.18, "gamma": 90.0}}}, "ground_state": {"method": "r²SCAN", "program": "dft", "energy_above_hull_meV_per_atom": 0, "magnetic_order": "none"}, "run_times": {"this_property": ["The learned potential PET-OMat, first guess at the structure, which DFT may not use (12 atoms): 10 s on 4 vCPUs (AMD EPYC).", "The learned potential PET-OMat, screening and relaxations of candidate slabs, 3 runs (at most 128 atoms): from 35 s (1 face) to 3.2 min (14 faces) on 16 vCPUs (AMD EPYC), summing to 4.8 min.", "r²SCAN relaxation in a fixed cell, 6 runs (cell with vacuum): from 2.0 min (48 atoms, 9 k-points, 5 steps) to 13 min (60 atoms, 12 k-points, 8 steps) on 16 vCPUs, summing to 30 min.", "r²SCAN single point, 4 runs (cell with vacuum): from 36 s (48 atoms, 9 k-points) to 90 s (72 atoms, 9 k-points) on 16 vCPUs, summing to 3.4 min.", "r²SCAN single point, 8 runs: from 10 s (12 atoms, 84 k-points) to 76 s (36 atoms, 12 k-points, cell with vacuum) on 4 vCPUs, summing to 4.3 min.", "r²SCAN single point with band energies, 3 runs (cell with vacuum): from 38 s (36 atoms, 16 k-points, bands at 38 k-points) to 7.0 min (60 atoms, 12 k-points, bands at 22 k-points) on 16 vCPUs, summing to 9.4 min.", "r²SCAN single point with band energies, 2 runs (12 atoms, bands at 1 k-point): 7 s (40 k-points) and 8 s (54 k-points) on 4 vCPUs (Intel Xeon).", "HSE06 single point with band energies (12 atoms, 40 k-points, bands at 3 k-points): 51 s on 16 vCPUs (AMD EPYC).", "HSE06 single point, 3 runs (cell with vacuum): from 1.8 min (24 atoms, 9 k-points) to 18 min (48 atoms, 4 k-points) on 16 vCPUs (AMD EPYC), summing to 24 min.", "Together these used 20 vCPU-hours.", "These runs were for 3 cuts of its faces together."]}}